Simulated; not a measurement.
{"formula": "Si7C", "space_group": "P-43m", "property": "phonon spectrum", "method": {"name": "harmonic phonons by finite displacements in r²SCAN", "program": "The DFT code for the forces and phonopy 4.13 for the interpolation, with our own scripts for the force constants and sums", "known_error": "In our tests on crystals that r²SCAN makes metals without moments, the entropy at 298 K was typically 2% from the measured one and at worst 13% too low (13 crystals), the highest optical frequency at Γ, without any longitudinal shift, typically 4% and at worst 14% (14), and the zone's boundary wasn't tested."}, "notes": ["The force constants are from frozen waves at 5 distinct wavevectors, on a superlattice that is at least 14 Å across.", "The electrons are smeared by 0.15 eV, which weakens any anomaly that comes from the Fermi surface.", "The sums over the modes are given whether or not the crystal survives to each temperature, and leave out anharmonicity, thermal expansion and the electrons' part.", "The k-points can move a metal's low modes far: in our tests a denser mesh raised one by half in one metal, and made a large imaginary one real in another.", "An instability that the Fermi surface causes between the calculated wavevectors could be missed, as could a weak one to a uniform strain.", "The Debye temperature is that of a Debye spectrum with the same mean frequency, and can lie far from the usual one, which rests on the sound waves.", "The dispersion's lines are in the reciprocal axes of the conventional cell, and run from Γ up to the wave that doubles the primitive cell. A point with * is interpolated, which is least sure for the lowest branches, and can make a real mode imaginary."], "caution": "Some of these results are doubtful; see the notes after them.", "structure": {"cell": {"a": 5.172}, "sites": [["Si", "3c", 0, 0.5, 0.5], ["Si", "4e", 0.2249, 0.2249, 0.2249], ["C", "1a", 0, 0, 0]], "relaxed_in": "r²SCAN", "starting_structure": "an ordered model of a disordered alloy, made by putting other elements into a structure from the Materials Project or the Crystallography Open Database and relaxing it with the learned potential PET-OMat"}, "values": {"has_imaginary_modes": false, "highest_frequency_cm-1": 619, "optical_frequencies_at_gamma_cm-1": [177, 177, 177, 184, 184, 184, 430, 455, 455, 455, 460, 460, 489, 489, 489, 500, 500, 500, 591, 591, 591], "frequencies_at_zone_boundary_cm-1": {"R": [111, 111, 127, 127, 127, 140, 140, 140, 372, 431, 433, 433, 433, 471, 471, 471, 504, 504, 508, 508, 508, 597, 597, 597], "M": [140, 169, 169, 170, 217, 231, 237, 237, 278, 332, 332, 342, 428, 460, 477, 477, 488, 494, 513, 513, 520, 591, 591, 615], "X": [141, 141, 163, 163, 236, 236, 242, 244, 263, 300, 376, 390, 404, 404, 488, 493, 493, 495, 499, 499, 532, 593, 593, 619]}, "dispersion_cm-1": {"(ζ, 0, 0)": {"ζ = 0": [0, 0, 0, 177, 177, 177, 184, 184, 184, 430, 455, 455, 455, 461, 461, 489, 489, 489, 500, 500, 500, 591, 591, 591], "ζ = 1/8*": [44, 44, 73, 179, 179, 186, 190, 190, 194, 414, 434, 447, 447, 450, 477, 488, 488, 492, 502, 502, 506, 592, 592, 596], "ζ = 1/4*": [85, 85, 143, 179, 179, 208, 208, 208, 218, 378, 411, 427, 430, 430, 485, 488, 488, 495, 504, 504, 519, 592, 592, 606], "ζ = 3/8*": [121, 121, 172, 172, 206, 227, 227, 232, 246, 334, 388, 402, 412, 412, 487, 490, 490, 495, 502, 502, 528, 593, 593, 616], "ζ = 1/2": [141, 141, 163, 163, 236, 236, 242, 244, 263, 300, 376, 390, 404, 404, 488, 493, 493, 495, 499, 499, 532, 593, 593, 619]}, "(ζ, ζ, 0)": {"ζ = 0": [0, 0, 0, 177, 177, 177, 184, 184, 184, 430, 455, 455, 455, 461, 461, 489, 489, 489, 500, 500, 500, 591, 591, 591], "ζ = 1/8*": [52, 64, 106, 181, 185, 187, 192, 193, 209, 403, 418, 432, 441, 461, 475, 487, 490, 492, 502, 505, 510, 592, 593, 599], "ζ = 1/4*": [97, 129, 183, 189, 197, 205, 208, 212, 252, 355, 369, 399, 415, 453, 477, 486, 495, 499, 504, 512, 517, 592, 598, 607], "ζ = 3/8*": [131, 171, 181, 189, 196, 216, 230, 246, 268, 328, 338, 366, 415, 449, 477, 487, 497, 498, 508, 513, 516, 591, 598, 610], "ζ = 1/2": [140, 169, 169, 170, 217, 231, 237, 237, 278, 332, 332, 342, 428, 460, 477, 477, 488, 494, 513, 513, 520, 591, 591, 615]}, "(ζ, ζ, ζ)": {"ζ = 0": [0, 0, 0, 177, 177, 177, 184, 184, 184, 430, 455, 455, 455, 461, 461, 489, 489, 489, 500, 500, 500, 591, 591, 591], "ζ = 1/8*": [65, 65, 134, 180, 182, 182, 207, 207, 213, 393, 411, 411, 446, 468, 468, 488, 491, 491, 505, 505, 514, 592, 592, 603], "ζ = 1/4": [110, 110, 168, 168, 175, 232, 232, 238, 263, 344, 371, 371, 435, 465, 465, 490, 496, 496, 510, 510, 519, 593, 593, 613], "ζ = 3/8*": [122, 122, 138, 138, 153, 176, 176, 181, 341, 385, 406, 406, 432, 467, 467, 499, 502, 503, 503, 510, 510, 595, 595, 605], "ζ = 1/2": [111, 111, 127, 127, 127, 140, 140, 140, 372, 431, 433, 433, 433, 471, 471, 471, 504, 504, 508, 508, 508, 597, 597, 597]}}, "density_of_states": {"bin_width_cm-1": 40, "percent_of_modes": [0, 1, 2, 7, 12, 10, 4, 1, 4, 7, 7, 5, 27, 1, 8, 4]}, "mean_frequency_cm-1": 374, "mean_frequency_by_element_cm-1": {"Si": 350, "C": 537}, "debye_temperature_of_the_mean_frequency_K": 717, "widest_gap_cm-1": 59, "branch_groups": [{"branches": 21, "range_cm-1": [0, 532], "kinetic_energy_percent": {"Si": 97}}, {"branches": 3, "range_cm-1": [591, 619], "kinetic_energy_percent": {"C": 78, "Si": 22}}], "zero_point_energy_meV_per_atom": 69.5, "vibrational_free_energy_meV_per_atom": {"50 K": 69, "100 K": 69, "200 K": 62, "298 K": 48, "600 K": -29, "1000 K": -187}, "vibrational_entropy_J_per_K_mol_atoms": {"50 K": 0.5, "100 K": 3.1, "200 K": 10.0, "298 K": 16.7, "600 K": 31.6, "1000 K": 43.7}, "isochoric_heat_capacity_J_per_K_mol_atoms": {"50 K": 1.7, "100 K": 6.2, "200 K": 14.3, "298 K": 18.8, "600 K": 23.1, "1000 K": 24.3}, "isochoric_specific_heat_at_298_K_J_per_g_K": 0.72, "mean_on_site_force_constant_N_per_m": {"Si": 239, "C": 216}, "rms_displacement_along_one_axis_at_298_K_Å": {"Si": 0.073, "C": 0.073}, "rms_displacement_along_one_axis_at_0_K_Å": {"Si": 0.047, "C": 0.056}}, "ground_state": {"method": "r²SCAN", "program": "dft", "energy_above_hull_meV_per_atom": 261, "magnetic_order": "none"}, "notes_on_the_results": {"notes": ["The zone's boundary is listed only where a wave doubles the cell. The softest mode there has 100% of its kinetic energy on Si. Si moves furthest.", "It's calculated as a metal, without LO–TO splitting, so if the real crystal has a gap, the top of each band of modes may be too low."]}, "run_times": {"this_property": ["r²SCAN single point (8 atoms, 1,024 k-points): 8 s on 4 vCPUs (AMD EPYC).", "r²SCAN single point, 22 runs: from 7 s (8 atoms, 1,024 k-points) to 54 s (32 atoms, 256 k-points) on 16 vCPUs (AMD EPYC), summing to 10 min.", "phonopy, phonon spectrum and thermal properties from given force constants (8 atoms): 2 s on 4 vCPUs (AMD EPYC).", "phonopy, phonon density of states from given force constants (8 atoms): 2 s on 4 vCPUs (AMD EPYC).", "phonopy, phonon dispersion from given force constants (8 atoms): 2 s on 4 vCPUs (AMD EPYC).", "Together these used 2.7 vCPU-hours."]}}